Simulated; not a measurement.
{"formula": "Li2ZnSiSe4", "space_group": "I-4", "property": "Bader charges", "method": {"name": "r²SCAN, with Bader's analysis of the density", "program": "our DFT code", "known_error": "In our tests on over 100 crystals, our DFT code's and VASP's mean charges of an element differed by 0.01 e in the median, and by about 0.3 e at most, in perchlorates, where our DFT code's match a calculation with all the electrons."}, "notes": ["A Bader charge is not an oxidation state: in a salt it's usually smaller, and in an alloy it also counts how the atoms share the space.", "Our own script averages the atoms' charges, and gives any maximum of the density on a bond between two like atoms of a non-metal or metalloid to those atoms.", "The remaining notes are on the crystal's structure and ground state.", "The gap in r²SCAN is typically 20 to 30% too narrow, by our tests."], "structure": {"cell": {"a": 5.859, "c": 10.593}, "sites": [["Li", "2a", 0, 0, 0], ["Li", "2c", 0, 0.5, 0.25], ["Zn", "2b", 0, 0, 0.5], ["Si", "2d", 0, 0.5, 0.75], ["Se", "8g", 0.2227, 0.2679, 0.6285]], "relaxed_in": "r²SCAN", "starting_structure": "a calculated one, made by putting other elements into a structure from the Materials Project or the Crystallography Open Database and relaxing it with the learned potential PET-OMat"}, "values": {"mean_charges_e": {"Li": 0.88, "Zn": 0.83, "Si": 2.27, "Se": -1.22}, "mean_basin_volumes_Å3": {"Li": 3.9, "Zn": 14.8, "Si": 8.4, "Se": 37.7}}, "ground_state": {"method": "r²SCAN", "program": "our DFT code", "energy_above_hull_meV_per_atom": 0, "magnetic_order": "none"}, "run_times": {"this_property": ["Our DFT code, r²SCAN single point with Bader charges (8 atoms, 200 k-points): 12 s on 4 vCPUs (AMD EPYC)."]}}